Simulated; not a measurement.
{"formula": "Ba2AcNbO6", "space_group": "R-3", "property": "refractive index and optical absorption", "method": {"name": "r²SCAN by independent particles, moved to HSE06's gap, without excitons, local fields, phonons or spin–orbit coupling", "program": "dft", "known_error": "In our tests on 54 crystals with direct gaps over 1.2 eV, it missed the refractive index measured below the gap by 3% on average, while Abbe numbers were about a quarter too high, and absorption near the edge was often only half the measured."}, "notes": ["The onsets share the error of HSE06's gap. In our tests on 35 oxides of early transition metals to which it gave over 4 eV, HSE06's gap was always wider than the measured one, mostly an edge of absorption, by 1.0 eV on average.", "Coordinates of k are in the reciprocal axes of the conventional cell.", "The remaining notes are on the crystal's structure and ground state.", "In a wide-gap oxide of Ti, V, Nb, Ta, Mo or W, the gap in r²SCAN is typically 0 to 15% below the measured edge of absorption, by our tests.", "With spin–orbit coupling a gap in r²SCAN is usually too narrow, so it needn't be nearer the real one than the gap without."], "caution": "Some of these results are doubtful; see the notes after them.", "structure": {"cell": {"a": 6.256, "c": 14.855}, "sites": [["Ba", "6c", 0, 0, 0.2554], ["Ac", "3a", 0, 0, 0], ["Nb", "3b", 0, 0, 0.5], ["O", "18f", 0.0425, 0.4485, 0.2447]], "relaxed_in": "r²SCAN", "starting_structure": "a guess, made by putting other elements into another crystal's structure, and relaxing or resizing it with learned potentials"}, "values": {"refractive_index_at_long_wavelengths": 2.04, "electronic_permittivity": 4.16, "refractive_index_at_589_nm": 2.08, "refractive_index_at_589_nm_by_polarisation": {"across c": 2.09, "along c": 2.07}, "birefringence_at_long_wavelengths": 0.024, "birefringence_at_589_nm": 0.026, "abbe_number": 32, "onset_of_direct_absorption_at_1_per_μm_eV": 5.01, "onset_above_band_gap_eV": 0.28, "onset_of_direct_absorption_at_10_per_μm_eV": 5.52, "direct_absorption_at_589_nm_per_μm": 0, "efficiency_of_an_ideal_solar_cell_0.5_μm_thick_by_direct_absorption_percent": 0.0}, "ground_state": {"method": "r²SCAN", "program": "dft", "energy_above_hull_meV_per_atom": 15, "magnetic_order": "none"}, "notes_on_the_results": {"notes": ["Every transition is moved up by 1.03 eV, which makes the least direct gap 4.85 eV, as in HSE06. The band gap in HSE06 is 4.73 eV, and without phonons nothing is absorbed between the two.", "The transition across r²SCAN's least direct gap, at the zone-boundary point k = (0, 0.5, 1), is weak: its Kane energy 2|p|²/m is 0.04 eV, as a mean over polarisations (0.01 across c and 0.11 along c). The first transition at that point whose mean Kane energy is 1 eV or more lies 0.89 eV higher.", "The polarisations' onsets lie close together: their spread, from where one reaches 1 per μm to where all do, is 0.04 eV.", "Up to 12 eV, the mean ε₂, smoothed by 0.1 eV, has peaks of 6.9 at 6.2 eV, 5.5 at 8.3 eV and 5.0 at 10.3 eV.", "Spin–orbit coupling, which is left out, narrows the least direct gap by 0.20 eV, and may move the onsets by as much."]}, "run_times": {"this_property": ["HSE06 single point with band energies (10 atoms, 3×3×3 k-mesh, bands at 4 k-points): 14 s on 16 vCPUs (Intel Xeon).", "r²SCAN single point with independent-particle optics, 2 runs (10 atoms, 98 k-points): 19 s (1 k-point for the optics, 47 empty bands) and 3.0 min (62 empty bands, k·p interpolation between the k-points) on 4 vCPUs (Intel Xeon).", "Together these used 17 vCPU-minutes."]}}